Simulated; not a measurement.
{"formula": "La2AgGaS5", "space_group": "Cmc2_1", "property": "refractive index and optical absorption", "method": {"name": "r²SCAN by independent particles, moved to HSE06's gap, without excitons, local fields, phonons or spin–orbit coupling", "program": "dft", "known_error": "In our tests on 54 crystals with direct gaps over 1.2 eV, it missed the refractive index measured below the gap by 3% on average, while Abbe numbers were about a quarter too high, and absorption near the edge was often only half the measured."}, "notes": ["r²SCAN misplaces the f levels of La, so the transitions from or to them are unreliable.", "The onsets share the error of HSE06's gap. In our tests on 80 compounds of Cu or Ag, HSE06 missed the measured gap by 0.35 eV on average, and was usually too narrow.", "Coordinates of k are in the reciprocal axes of the conventional cell.", "The remaining notes are on the crystal's structure and ground state.", "r²SCAN puts Cu's and Ag's filled d levels too high, so such a compound's gap is typically 0.6 to 1.1 eV too narrow, and can close."], "structure": {"cell": {"a": 3.954, "b": 17.635, "c": 11.471}, "sites": [["Ag", "4a", 0, 0.2261, 0], ["La", "4a", 0, 0.1215, 0.34], ["La", "4a", 0, 0.128, 0.7231], ["Ga", "4a", 0, 0.4341, 0.5735], ["S", "4a", 0, 0.0409, 0.9701], ["S", "4a", 0, 0.2916, 0.3473], ["S", "4a", 0, 0.3194, 0.6642], ["S", "4a", 0, 0.3674, 0.0266], ["S", "4a", 0, 0.4982, 0.7475]], "relaxed_in": "r²SCAN", "starting_structure": "a calculated one from the Alexandria database"}, "values": {"refractive_index_at_long_wavelengths": 2.64, "electronic_permittivity": 6.95, "refractive_index_at_589_nm": 2.88, "refractive_index_at_589_nm_by_polarisation": {"along a": 2.88, "along b": 2.88, "along c": 2.89}, "birefringence_at_long_wavelengths": 0.063, "birefringence_at_589_nm": 0.015, "abbe_number": null, "onset_of_direct_absorption_at_1_per_μm_eV": 2.25, "onset_above_band_gap_eV": 0.11, "onset_of_direct_absorption_at_10_per_μm_eV": 3.4, "direct_absorption_at_589_nm_per_μm": 0, "efficiency_of_an_ideal_solar_cell_0.5_μm_thick_by_direct_absorption_percent": 16.6}, "ground_state": {"method": "r²SCAN", "program": "dft", "energy_above_hull_meV_per_atom": 42, "magnetic_order": "none"}, "notes_on_the_results": {"notes": ["Every transition is moved up by 0.59 eV, which makes the least direct gap 2.19 eV, as in HSE06. The band gap in HSE06 is 2.14 eV, and without phonons nothing is absorbed between the two.", "The transition across r²SCAN's least direct gap, at a point near k = (0, 1, 0.26), is weak: its Kane energy 2|p|²/m is 0.10 eV, as a mean over polarisations (0.00 along a, 0.30 along b and 0.00 along c). The first transition at that point whose mean Kane energy is 1 eV or more lies 1.16 eV higher.", "Some polarisation reaches 1 per μm at 2.21 eV, and at 2.41 eV all of them do, a spread of 0.20 eV. By axis, it is first reached at 2.41 eV along a, 2.21 eV along b and 2.27 eV along c.", "Up to 9 eV, the mean ε₂, smoothed, has peaks of 6.2 at 4.1 eV and 10 at 5.7 eV.", "The mean index rises by 0.1940 from 656 to 486 nm, for an Abbe number of 9.7, which doesn't count, since the crystal absorbs at or near those wavelengths.", "Sunlight (AM1.5G) offers 11.6 mA/cm² above the band gap of 2.14 eV, of which a film 500 nm thick on a mirror, with no reflection at its front, absorbs 9.8. With only the radiative loss of a perfect absorber with that gap, a film's efficiency would be 16.6%."]}, "run_times": {"this_property": ["HSE06 single point with band energies (18 atoms, 24 k-points, bands at 6 k-points): 74 s on 16 vCPUs (AMD EPYC).", "r²SCAN single point with independent-particle optics, 2 runs (18 atoms, 81 k-points): 57 s (1 k-point for the optics, 79 empty bands) and 21 min (123 empty bands) on 4 vCPUs (AMD EPYC).", "Together these used 1.8 vCPU-hours."]}}